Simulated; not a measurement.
{"formula": "Cr5Fe3", "space_group": "Cmmm", "property": "orbital make-up of the electronic states", "method": {"name": "r²SCAN, with Löwdin's projections of the states", "program": "our DFT code", "known_error": "In our tests on 61 crystals, our DFT code and VASP agreed within 0.05 eV on a centre and 1 point on a share nine times in ten, but another choice of orbitals often changes a share by 10 to 60% of itself, and typically moves a centre by 0.1 eV, or by 0.3 for an early metal's d and 0.7 for a metal's p."}, "notes": ["Our DFT code projects the states on free atoms' orbitals, made orthogonal by Löwdin's method, and our own script averages over energy, so counts and shares are approximate.", "A shell's centre is the mean energy of the middle 80% of its filled states, over all its element's atoms, and its marks are the means around their 10% and 90% points. Its count includes its share of the bonds, so a formally empty shell has one too.", "Energies are from the Fermi level, and states are counted down to −12 eV, or −17 for Cr 3d. A shell may have gaps between its marks, so its centre is a mean and needn't be a level. Weight in a distant band can pull a mark far out, and the centre too.", "Densities of states are of both spins, and are converged to about 5%, except beside narrow peaks and in dips. Those at the Fermi level are averaged over about 0.1 eV, so beside a steep edge they take in its tail.", "The rest of the states lies in shells that aren't named, such as most elements' outer s, or in no orbital, as between the atoms. Most metals' empty p shells aren't projected on, so their neighbours' counts and shares take in part of that weight.", "The remaining notes are on the crystal's structure and ground state.", "r²SCAN puts the magnetic metals Cr, Fe and Co too low in energy beside many of their compounds, so one that has been made can seem unstable, most of all where that element is among its competing phases.", "r²SCAN can give a metal moments that are too large, or that the real one lacks, and can choose the wrong order."], "values": {"filled_shells": {"Cr 3d": {"electrons_per_atom": 5.0, "centre_eV": -2.67, "lower_mark_eV": -4.2, "upper_mark_eV": -1.4}, "Fe 3d": {"electrons_per_atom": 6.7, "centre_eV": -2.93, "lower_mark_eV": -4.7, "upper_mark_eV": -0.7}}, "states_at_the_fermi_level_per_eV_per_atom": 0.39, "mean_states_per_eV_per_atom_in_ranges_from_the_fermi_level": {"−1.5 to 0 eV": 0.71, "−0.3 to 0 eV": 0.51, "0 to 0.3 eV": 0.58, "0 to 1.5 eV": 1.32}, "shares_at_the_fermi_level_percent": {"Fe 3d": 60, "Cr 3d": 24, "the rest": 15}, "states_at_the_fermi_level_per_eV_per_atom_of_its_element": {"Cr 3d": 0.15, "Fe 3d": 0.63}}, "structure": {"cell": {"a": 2.945, "b": 4.195, "c": 16.329}, "sites": [["Cr", "2a", 0, 0, 0], ["Cr", "4k", 0, 0, 0.2562], ["Cr", "4l", 0, 0.5, 0.128], ["Fe", "2d", 0, 0, 0.5], ["Fe", "4l", 0, 0.5, 0.38]], "relaxed_in": "r²SCAN", "starting_structure": "a calculated one from the Alexandria database"}, "ground_state": {"method": "r²SCAN", "program": "our DFT code", "energy_above_hull_meV_per_atom": 170, "magnetic_order": "antiferromagnetic"}, "notes_on_the_results": {"notes": ["Within 1.5 eV of the Fermi level the density of states, per eV and atom and averaged over about 0.1 eV, is highest (2.02) at the upper end of that range. Within 1.5 eV of the Fermi level it is lowest (0.39) at −0.05 eV."]}, "run_times": {"this_property": ["Our DFT code, r²SCAN single point with density of states (16 atoms, 324 k-points, 1,408-point k-mesh for the density of states, spin-polarised): 77 s on 16 vCPUs (AMD EPYC)."]}}